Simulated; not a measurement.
{"formula": "K3InP2", "space_group": "Ibam", "property": "vacancy", "of": {"defect": "P vacancy", "charge": 0}, "method": {"name": "r²SCAN+rVV10 supercell, relaxed in a fixed cell", "program": "dft", "known_error": "In 25 pure metals the vacancy's energy was 0.3 eV from the measured one on average and up to 1.1 eV off, and five vacancies other than O's in compounds with a gap were 0.2 to 1.1 eV too low; no alloy or metallic compound was checked, and of magnetic compounds only two oxides, whose O vacancies were 0.3 and 0.9 eV too high."}, "notes": ["It is in a supercell of 60 atoms that repeats every 13.0 Å.", "In the compound the chemical potential of P is at most its element's, and wherever it is lower, the vacancy costs less by as much.", "Only the neutral defect was calculated, though in a crystal with a gap a charged one may cost less.", "The remaining notes are on the crystal's structure and ground state.", "The gap in r²SCAN+rVV10 is typically 20 to 30% too narrow, by our tests."], "values": {"formation_energy_with_its_atom_put_in_its_element_eV": 2.4, "the_same_with_no_atom_moved_eV": 2.67, "element_as": "black P (space group Cmce; measured enthalpies usually start from red P or else from white P, which lies higher)", "change_of_net_moment_muB": 1.0}, "structure": {"cell": {"a": 7.57, "b": 14.45, "c": 6.755}, "sites": [["K", "4a", 0, 0, 0.25], ["K", "8j", 0.207, 0.3174, 0], ["In", "4b", 0.5, 0, 0.25], ["P", "8j", 0.1905, 0.5982, 0]], "relaxed_in": "r²SCAN+rVV10", "starting_structure": "a calculated one from the Materials Project"}, "ground_state": {"method": "r²SCAN+rVV10", "program": "dft", "energy_above_hull_meV_per_atom": 0, "magnetic_order": "none"}, "notes_on_the_results": {"notes": ["Relaxing moves the nearest atoms: 2 In by 0.07 Å inwards. The only distance that shortens by 0.4 Å or more, to under 3.6 Å, is In–In, from 3.38 to 2.95 Å.", "The crystal's gap in r²SCAN+rVV10 is 1.24 eV, and the vacancy leaves 2.0 electrons in it, about 0.3 eV above the valence band, and 1.0 electrons in levels about 0.1 eV under the conduction band. In so small a cell, the vacancy's energy can lie 0.5 eV from a lone one's.", "A learned potential (PET-OMat) gave DFT its first guess, and found no other low minimum by pushing the atoms around this vacancy. From the undistorted crystal, DFT reached the same energy."]}, "run_times": {"this_property": ["The learned potential PET-OMat, relaxations of a supercell with a vacancy (59 atoms, 1 defect position): 44 s on 16 vCPUs (AMD EPYC).", "r²SCAN+rVV10 relaxation in a fixed cell, 5 runs (4 k-points): from 45 s (59 atoms, spin-polarised, 4 steps) to 86 s (59 atoms, 11 steps) on 16 vCPUs (Intel Xeon), summing to 5.0 min.", "r²SCAN+rVV10 single point, 6 runs (59 atoms, spin-polarised): from 36 s to 71 s (both of those: 4 k-points) on 16 vCPUs (Intel Xeon), summing to 5.6 min.", "r²SCAN+rVV10 single point, 2 runs (12 atoms): 12 s (20 k-points) and 16 s (40 k-points) on 4 vCPUs (Intel Xeon).", "Together these used 3.1 vCPU-hours.", "Its runs, timed or not, include those on the perfect crystal, but not any shared ones behind its element's energy."]}}